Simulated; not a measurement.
{"formula": "Ba3Cr2O8", "space_group": "R-3m", "property": "relaxed structure and ground state", "method": {"name": "r²SCANh", "program": "dft", "in_general": "The crystal is relaxed with density functional theory in a plane-wave PAW code, using r²SCANh, a hybrid of r²SCAN with a tenth of exact exchange, with spin. DFT starts from a learned potential's guess (PET-MAD or PET-OMat) where that lies near the starting structure, and from the starting structure too where the guess goes far. A few collinear magnetic orders are tried wherever a moment survives, and the relaxation keeps the starting symmetry unless such an order lowers it. All this is at 0 K, for perfectly ordered crystals, without zero-point energy, spin–orbit coupling, a Hubbard U or long-range dispersion forces. Here r²SCAN relaxes each crystal first and searches its magnetic orders. r²SCANh then relaxes it again on a coarser k-mesh, and its energy is corrected to the usual mesh by the change that r²SCAN shows between the two. That leaves an error of about 2 meV per atom in an insulator, and up to 20 in a metal. Where both functionals give a crystal no moments and a gap of over 0.15 eV, and r²SCAN shows that the coarser mesh displaces its structure, that is corrected in the same way."}, "caution": "Some of these results are doubtful; see the notes after them.", "values": {"volume_Å3_per_atom": 15.61, "density_g_per_cm3": 5.27, "formation_energy_eV_per_atom": -2.675, "band_gap_eV": 1.43, "least_direct_gap_eV": 1.43, "magnetic_order": "antiferromagnetic", "net_spin_moment_μB_per_formula_unit": 0.0, "largest_atomic_spin_moment_μB": 0.76}, "structure": {"cell": {"a": 5.741, "c": 21.323}, "sites": [["Ba", "3a", 0, 0, 0], ["Ba", "6c", 0, 0, 0.2058], ["Cr", "6c", 0, 0, 0.407], ["O", "6c", 0, 0, 0.3286], ["O", "18h", 0.1601, 0.8399, 0.5658]], "relaxed_in": "r²SCANh", "starting_structure": "a measured one from the Crystallography Open Database", "before_relaxation": {"space_group": "R-3m", "cell": {"a": 5.745, "c": 21.388}, "sites": [["Ba", "3a", 0, 0, 0], ["Ba", "6c", 0, 0, 0.2059], ["Cr", "6c", 0, 0, 0.407], ["O", "6c", 0, 0, 0.3287], ["O", "18h", 0.1617, 0.8383, 0.5654]]}}, "measured": ["Measured at an unlisted temperature: a = 5.745 Å and c = 21.388 Å (Aczel et al., Acta Crystallographica E, 2007; COD 2216715). The relaxed volume is 0.4% smaller. In the measured cell, the relaxed fractional coordinates put every atom within 0.02 Å of its measured place."], "notes_on_the_results": {"notes": ["Relaxed Ba₃Cr₂O₈: space group R-3m, 13 atoms in the primitive cell, 15.61 Å³ per atom, 5.27 g/cm³", "Neighbours: Ba1 has 12 O (6 at 2.76 and 6 at 3.32 Å). Ba2 has 10 O (1 at 2.62, 3 at 2.82 and 6 at 2.93 Å). Cr has 4 O (1 at 1.67 and 3 at 1.70 Å) [CrO₄ tetrahedron]. O1 has 1 Cr at 1.67 Å and 4 Ba (1 at 2.62 and 3 at 3.32 Å). O2 has 1 Cr at 1.70 Å and 4 Ba (1 at 2.76, 1 at 2.82 and 2 at 2.93 Å). The shortest Ba–Cr distance is 3.51 Å, Ba–Ba 3.71 Å and Cr–Cr 3.97 Å.", "Formation energy: −2.675 eV per atom, from bcc Ba (space group Im-3m), antiferromagnetic bcc Cr (space group Im-3m) and O₂ molecules.", "Magnetism: undecided, since r²SCANh can't rank its best parallel and opposed orders. The results here are for the one that is antiferromagnetic, with no net moment. Spins are opposed in all of the Cr–Cr pairs at 3.97 Å and in none at 4.57 Å. The spins form (001) layers 3.1 to 4.0 Å apart, two up and two down. The moments within atomic spheres, whose radii are about 0.4 of each atom's shortest bond and so grow with it, are Cr ±0.76 μB. r²SCAN searched the magnetic orders from 24 collinear starts, and its best with opposed spins was then relaxed in r²SCANh, as were parallel spins. In r²SCANh it lies 0.6 meV per Cr below them, which is too little to rank them. The order that can't be ranked against this one has a net moment.", "This order shifts atoms by up to 0.05 Å, which is averaged out in the structure above.", "r²SCAN had relaxed the crystal to 15.68 Å³ per atom.", "Band gap (r²SCANh): 1.43 eV, direct. That is in the zone of the magnetic cell, which is twice as large as the crystal's primitive cell and folds its bands. On this structure r²SCAN's gap is 0.17 eV, and direct."]}, "run_times": {"this_calculation": ["r²SCAN single point, 17 runs: from 4 s (13 atoms, 108 k-points, light settings) to 43 s (13 atoms, 108 k-points, spin-polarised, light settings) on 4 vCPUs, summing to 5.8 min.", "r²SCAN single point, 22 runs (spin-polarised): from 6 s (13 atoms, 108 k-points, light settings) to 41 s (26 atoms, 120 k-points) on 16 vCPUs, summing to 6.2 min.", "r²SCAN relaxation, 5 runs (13 atoms, spin-polarised): from 42 s (196 k-points, 6 steps) to 3.1 min (100 k-points, 14 steps) on 16 vCPUs, summing to 10 min.", "r²SCANh single point, 7 runs (spin-polarised): from 80 s (13 atoms, 50 k-points) to 7.0 min (26 atoms, 30 k-points) on 16 vCPUs, summing to 21 min.", "PBEsol+U single point, 9 runs (spin-polarised): from 7 s (13 atoms, 15 k-points) to 36 s (26 atoms, 9 k-points) on 4 vCPUs, summing to 2.4 min.", "PBEsol+U search for the lowest filling of the orbitals, 3 runs (spin-polarised, light settings): from 96 s (13 atoms, 16 k-points) to 1.8 min (13 atoms, 15 k-points) on 4 vCPUs, summing to 5.1 min.", "r²SCANh relaxation, 2 runs (spin-polarised, 5 steps): 9.6 min (13 atoms, 50 k-points) and 14 min (26 atoms, 25 k-points) on 16 vCPUs (AMD EPYC).", "r²SCAN single point with band energies, 2 runs (26 atoms, 120 k-points, spin-polarised): 72 s (bands at 102 k-points) and 1.7 min (bands at 20 k-points) on 16 vCPUs.", "r²SCANh single point with band energies (26 atoms, 30 k-points, bands at 2 k-points, spin-polarised): 8.3 min on 16 vCPUs (AMD EPYC).", "Together these used 20 vCPU-hours."]}}